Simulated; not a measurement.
{"formula": "ScRhP", "space_group": "P2_1/m", "property": "optical response and colour of a metal", "method": {"name": "r²SCAN", "program": "dft", "known_error": "In our tests on 21 metals, its reflectance near 633 nm missed the measured one by 4 percentage points in the median, but by 19 to 28 in copper, TiN and AuAl₂, and in an earlier test by 38 in VN."}, "notes": ["The spectrum is that of independent particles, without local fields or spin–orbit coupling. The free electrons' damping isn't calculated, but taken as 0.1 eV. The transitions between bands are smeared by 0.1 eV, and their lifetimes, which would smooth peaks and dips, are left out.", "A reflectance is a flat surface's at normal incidence, and the colour is that of its mirror reflection in daylight. They and ε are means over polarisations. The film is free-standing and has that mean ε, and the sunlight is AM1.5G. The sphere is far smaller than the wavelength, and a value for a range is a mean over photon energy.", "The lowest plasmon is taken as the first energy at which ε₁ rises through zero with an ε₂ under 2, or under 5 if that zero is sharp. The strongest peak of energy loss can lie far higher. Over 8 eV ε₁ often grazes zero, so the plasmon can be many eV wide, and another zero could have counted. Its energy hasn't been tested against measurement."], "caution": "The crystal's structure or ground state is in some doubt; see the notes after the results.", "values": {"unscreened_plasma_energy_of_free_electrons_eV": 2.78, "least_unscreened_plasma_energy_over_polarisations_eV": 1.53, "polarisation_of_plasmon_and_onset": "in the direction in which the crystal conducts best", "lowest_plasmon_eV": 19.64, "interband_onset_eV": null, "reflectance_percent": {"450 nm": 48, "550 nm": 48, "633 nm": 47, "650 nm": 47}, "permittivity_at_633_nm": {"ε1": 9.7, "ε2": 18}, "interband_ε2": {"0.5 eV": 41, "0.75 eV": 22, "1 eV": 19, "1.25 eV": 13, "1.5 eV": 12, "2 eV": 18, "3 eV": 16, "5 eV": 8.6}, "colour_CIELAB": {"L*": 74, "a*": -2, "b*": -1, "C*": 2}, "sunlight_absorbed_by_an_opaque_piece_percent": 51, "daylight_through_a_10_nm_film_percent": 23, "width_of_hyperbolic_range_eV": 0.0, "absorption_of_a_small_sphere_in_water_um2_per_um3": {"400 to 700 nm": 11, "700 to 1350 nm": 5.7}, "mean_interband_ε2_from_800_to_2500_nm": 19}, "structure": {"cell": {"a": 6.497, "b": 3.74, "c": 11.189, "beta": 90.93}, "sites": [["Sc", "2e", 0.0245, 0.25, 0.2088], ["Sc", "2e", 0.5338, 0.25, 0.1176], ["Sc", "2e", 0.6515, 0.25, 0.4209], ["Rh", "2e", 0.0087, 0.25, 0.5936], ["Rh", "2e", 0.1544, 0.25, 0.9584], ["Rh", "2e", 0.6388, 0.25, 0.7056], ["P", "2e", 0.2329, 0.25, 0.4173], ["P", "2e", 0.2704, 0.25, 0.7504], ["P", "2e", 0.7624, 0.25, 0.9184]], "relaxed_in": "r²SCAN", "starting_structure": "a calculated one from the Alexandria database"}, "ground_state": {"method": "r²SCAN", "program": "dft", "energy_above_hull_meV_per_atom": 8, "magnetic_order": "none"}, "notes_on_the_results": {"notes": ["The free electrons' plasma energy is 2.78 eV (4.2 along b, 1.7 nearly perpendicular to the bc plane and 1.5 at 4° from c). The plasmon is given for light polarised in the direction in which the crystal conducts best. That polarisation's ε₁ first rises through zero at 1.26 eV, but with an ε₂ of 13 that is too damped to count as a plasmon. The lowest zero that is sharp, or has little loss, is the plasmon at 19.64 eV.", "Up to 8 eV, the mean ε₂ of the transitions between bands has a local peak of 20 at 2.4 eV. For light polarised in the direction in which the crystal conducts best, the ε₂ of the transitions between bands is already over 1 at 0.3 eV, the lowest energy that is looked at, so no onset is given. A clear window, in which it stays under 1 just above the plasmon, is looked for only where the plasmon lies under 5 eV.", "At 633 nm, by axis, ε is 7.2 + 12i along b, 8.7 + 24i at 21° from a and 13 + 18i at 21° from c. Depending on the polarisation, the reflectance runs from 40 to 53%, a contrast of 12 points by the unrounded values.", "Between 0.5 and 5 eV, a small sphere of it in water absorbs with its most prominent peak at 1.27 eV, where its cross-section for each volume is 6.7 μm² per μm³ and ε is 0.20 + 13i for the polarisation that absorbs most. By 5 eV that cross-section has risen further, to 52. The sphere's plasmon needs ε₁ near −3.5 and a small ε₂.", "From 4.72 eV to 5.80 eV, ε₁ is negative for one polarisation and positive for another, and that is the widest of several such stretches. But to count as hyperbolic it has to be larger in size than ε₂ in both, and no such range is 0.05 eV wide. Within that stretch it comes nearest at 5.61 eV, where ε is −0.78 + 7.3i at 15° from c and 0.76 + 7.0i at 16° from a.", "The remaining notes are on the crystal's structure and ground state.", "The crystal lies 8 meV per atom above another structure of this formula, one built by analogy with a form of ScCoP, in space group Pnma."]}, "run_times": {"this_property": ["r²SCAN single point with independent-particle optics (18 atoms, 216 k-points, 108-point k-mesh for the optics, 245 bands, k·p interpolation between the k-points): 50 s on 16 vCPUs (AMD EPYC)."]}}